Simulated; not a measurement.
{"formula": "Ba2HgF6", "space_group": "Immm", "property": "Bader charges", "method": {"name": "r²SCAN, with Bader's analysis of the density", "program": "our DFT code", "known_error": "In our tests on over 100 crystals, our DFT code's and VASP's mean charges of an element differed by 0.01 e in the median, and by about 0.3 e at most, in perchlorates, where our DFT code's match a calculation with all the electrons."}, "notes": ["A Bader charge is not an oxidation state: in a salt it's usually smaller, and in an alloy it also counts how the atoms share the space.", "Our own script averages the atoms' charges, and gives any maximum of the density on a bond between two like atoms of a non-metal or metalloid to those atoms.", "The values leave out spin–orbit coupling.", "The remaining notes are on the crystal's structure and ground state.", "The gap of a halide in r²SCAN is typically 25 to 35% too narrow, by our tests.", "With spin–orbit coupling a gap in r²SCAN is usually too narrow, so it needn't be nearer the real one than the gap without."], "caution": "The crystal's structure or ground state is in some doubt; see the notes after the results.", "structure": {"cell": {"a": 4.257, "b": 5.994, "c": 12.566}, "sites": [["Ba", "4i", 0, 0, 0.337], ["Hg", "2a", 0, 0, 0], ["F", "4h", 0, 0.274, 0.5], ["F", "8l", 0, 0.2365, 0.1554]], "relaxed_in": "r²SCAN", "starting_structure": "a calculated one from the Alexandria database"}, "values": {"mean_charges_e": {"Ba": 1.71, "Hg": 1.36, "F": -0.8}, "mean_basin_volumes_Å3": {"Ba": 23.8, "Hg": 18.4, "F": 15.1}}, "ground_state": {"method": "r²SCAN", "program": "our DFT code", "energy_above_hull_meV_per_atom": 42, "magnetic_order": "none"}, "notes_on_the_results": {"notes": ["The basins leave out 2% of the cell, where the density is under 0.001 electrons per bohr³.", "The remaining notes are on the crystal's structure and ground state.", "The crystal lies 42 meV per atom above another structure of this formula, one from our own calculations in space group P-3."]}, "run_times": {"this_property": ["Our DFT code, r²SCAN single point with Bader charges (9 atoms, 243 k-points): 17 s on 4 vCPUs (Intel Xeon)."]}}